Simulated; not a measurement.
{"formula": "Ba2N2S", "space_group": "C2/c", "property": "orbital make-up of the electronic states", "method": {"name": "r²SCAN+rVV10, with Löwdin's projections of the states", "program": "our DFT code", "known_error": "In our tests on 61 crystals, our DFT code and VASP agreed within 0.05 eV on a centre and 1 point on a share nine times in ten, but another choice of orbitals often changes a share by 10 to 60% of itself, and typically moves a centre by 0.1 eV, or by 0.3 for an early metal's d and 0.7 for a metal's p."}, "notes": ["Our DFT code projects the states on free atoms' orbitals, made orthogonal by Löwdin's method, and our own script averages over energy, so counts and shares are approximate.", "A shell's centre is the mean energy of the middle 80% of its filled states, over all its element's atoms, and its marks are the means around their 10% and 90% points. Its count includes its share of the bonds, so a formally empty shell has one too.", "What a shell has below the lowest energy that is counted, as in the 2s bands of N, O and F, is left out, so its count can be short.", "Energies are from the valence-band top, and states are counted down to −12 eV, or −17 for Ba 5p. A shell may have gaps between its marks, so its centre is a mean and needn't be a level. Weight in a distant band can pull a mark far out, and the centre too.", "The shares of the highest filled and the lowest empty state are means over any states that are degenerate with them. Those within 0.3 eV can differ, since a flatter band nearby can outweigh that state.", "The rest of the states lies in shells that aren't named, such as most elements' outer s, or in no orbital, as between the atoms. Most metals' empty p shells aren't projected on, so their neighbours' counts and shares take in part of that weight.", "The empty d shell of Ba is projected on for the shares, and not for the counts.", "The d shell of Ba is wide enough to take in part of the neighbours' states, so its weight in the filled states can be too high.", "These states are calculated without spin–orbit coupling, which would split Ba 5p.", "The remaining notes are on the crystal's structure and ground state.", "r²SCAN+rVV10 can choose the wrong magnetic order, or give one to a crystal that really has none."], "caution": "The crystal's structure or ground state is in some doubt; see the notes after the results.", "values": {"filled_shells": {"Ba 5p": {"electrons_per_atom": 6.0, "centre_eV": -13.31, "lower_mark_eV": -14.0, "upper_mark_eV": -11.8}, "N 2p": {"electrons_per_atom": 3.6, "centre_eV": -5.32, "lower_mark_eV": -7.8, "upper_mark_eV": -0.4}, "S 3p": {"electrons_per_atom": 5.3, "centre_eV": -2.46, "lower_mark_eV": -2.7, "upper_mark_eV": -2.2}}, "shares_within_0.3_eV_of_the_valence_band_top_percent": {"N 2p": 73, "Ba 5d": 21, "S 3p": 2, "the rest": 4}, "shares_within_0.3_eV_of_the_conduction_band_bottom_percent": {"N 2p": 48, "Ba 5d": 46, "S 3p": 2, "the rest": 4}, "shares_of_the_highest_filled_state_percent": {"N 2p": 78, "Ba 5d": 17, "S 3p": 2, "the rest": 4}, "shares_of_the_lowest_empty_state_percent": {"Ba 5d": 59, "N 2p": 36, "S 3p": 2, "the rest": 3}}, "structure": {"cell": {"a": 14.892, "b": 4.409, "c": 7.55, "beta": 102.65}, "sites": [["Ba", "8f", 0.129, 0.2136, 0.137], ["N", "8f", 0.2275, 0.3522, 0.5248], ["S", "4e", 0, 0.7184, 0.25]], "relaxed_in": "r²SCAN+rVV10", "starting_structure": "a calculated one from the Alexandria database"}, "ground_state": {"method": "r²SCAN+rVV10", "program": "our DFT code", "energy_above_hull_meV_per_atom": 32, "magnetic_order": "antiferromagnetic"}, "notes_on_the_results": {"notes": ["The highest energy at which Ba 5p holds most of the states is −13.01 eV, and the next band begins 1.25 eV above that.", "The remaining notes are on the crystal's structure and ground state.", "In its magnetic order, a distortion shifts atoms by up to 0.01 Å, which is averaged out in the structure that is given.", "Where a spin is spread over several atoms, as here, the gap in r²SCAN+rVV10 was typically about half of HSE06's in our tests."]}, "run_times": {"this_property": ["Our DFT code, r²SCAN+rVV10 single point with density of states, 2 runs (20 atoms, 4×4×4 k-mesh, 448-point k-mesh for the density of states, spin-polarised): 3.7 to 4.5 min each on 16 vCPUs (AMD EPYC).", "Of these, the runs added for the analysis of the shells (methods run: r²SCAN+rVV10) used 59 vCPU-minutes.", "Of these, the runs added for the analysis of the band edges (methods run: r²SCAN+rVV10) used 71 vCPU-minutes.", "A calculation may also rest on runs that weren't added for it."]}}